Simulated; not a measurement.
{"formula": "Sc3Pd2In3", "space_group": "P-62m", "property": "Bader charges", "method": {"name": "r²SCAN, with Bader's analysis of the density", "program": "our DFT code", "known_error": "In our tests on over 100 crystals, our DFT code's and VASP's mean charges of an element differed by 0.01 e in the median, and by about 0.3 e at most, in perchlorates, where our DFT code's match a calculation with all the electrons."}, "notes": ["A Bader charge is not an oxidation state: in a salt it's usually smaller, and in an alloy it also counts how the atoms share the space.", "Our own script averages the atoms' charges, and gives any maximum of the density on a bond between two like atoms of a non-metal or metalloid to those atoms.", "Electrons between the atoms, as in an electride, count as an atom's unless the density has a maximum there."], "structure": {"cell": {"a": 7.452, "c": 3.374}, "sites": [["Sc", "3f", 0.4179, 0, 0], ["Pd", "2d", "1/3", "2/3", 0.5], ["In", "3g", 0.7638, 0, 0.5]], "relaxed_in": "r²SCAN", "starting_structure": "a calculated one from the Open Quantum Materials Database"}, "values": {"mean_charges_e": {"Sc": 1.55, "Pd": -1.52, "In": -0.53}, "mean_basin_volumes_Å3": {"Sc": 11.6, "Pd": 24.4, "In": 26.2}}, "ground_state": {"method": "r²SCAN", "program": "our DFT code", "energy_above_hull_meV_per_atom": 1, "magnetic_order": "none"}, "run_times": {"this_property": ["Our DFT code, r²SCAN single point with Bader charges (8 atoms, 735 k-points): 26 s on 4 vCPUs (AMD EPYC)."]}}